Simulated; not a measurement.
{"formula": "CoRh2Ir", "space_group": "I4/mmm", "property": "electric field gradients and quadrupole couplings", "method": {"name": "r²SCAN", "program": "dft", "known_error": "These runs use the DFT code's usual PAW data, as the ground state did."}, "notes": ["The gradients are for atoms at rest. Vzz is the tensor's principal value of largest size. A coupling is the size of eQVzz/h, for the isotope's tabulated quadrupole moment Q (Stone, IAEA, INDC(NDS)-0833, 2021).", "Spin–orbit coupling is left out, which can move the gradients at and beside Ir. In our tests it moved some heavy elements' by next to nothing, and Bi's in Bi₂Se₃ by over half.", "The gradients are those of the magnetic state, whose order, uneven filling of the orbitals or slight distortion can give a site a gradient or an asymmetry that the structure's symmetry forbids. Where it makes a site's atoms differ, the largest is given. An NQR line leaves out the hyperfine field of that order, which would split it.", "The remaining notes are on the crystal's structure and ground state.", "r²SCAN puts the magnetic metals Cr, Fe and Co too low in energy beside many of their compounds, so one that has been made can seem unstable, most of all where that element is among its competing phases.", "r²SCAN can give a metal moments that are too large, or that the real one lacks, and can choose the wrong order."], "caution": "Some of these results are doubtful; see the notes after them.", "structure": {"cell": {"a": 3.756, "c": 7.524}, "sites": [["Co", "2a", 0, 0, 0], ["Rh", "4d", 0, 0.5, 0.25], ["Ir", "2b", 0, 0, 0.5]], "relaxed_in": "r²SCAN", "starting_structure": "a calculated one from the Alexandria database"}, "values": {"sites": {"Co": {"Vzz_1e21_V_per_m2": 3.23, "asymmetry": 0.16, "isotope": "59Co", "quadrupole_coupling_size_MHz": 32.9, "highest_NQR_line_MHz": 7.02}, "Rh": {"Vzz_1e21_V_per_m2": 0.94, "asymmetry": 0.19}, "Ir": {"Vzz_1e21_V_per_m2": -3.24, "asymmetry": 0.27, "Vzz_axis": "at 28° to its shortest bond (to Rh)", "isotope": "191Ir", "quadrupole_coupling_size_MHz": 63.9, "highest_NQR_line_MHz": 32.3}}}, "ground_state": {"method": "r²SCAN", "program": "dft", "energy_above_hull_meV_per_atom": 41, "magnetic_order": "antiferromagnetic"}, "notes_on_the_results": {"notes": ["By Löwdin's projections in the DFT code, Ir's d orbitals hold 7.90 electrons, and dxy + dx²−y² − (dxz + dyz)/2 − dz² is +0.05, with z along the axis of Vzz. These counts move charge from anions to cations, so they compare only between sites with like neighbours, and to about 0.03 electron. A positive imbalance makes Vzz more positive, but uneven p orbitals, which aren't counted, often outweigh it.", "The gradient at Ir is less sure than the known error says.", "At Co and Rh, a coarser mesh of k-points may change the gradient by up to a quarter, or by 0.04 × 10²¹ V/m² where it is small.", "The remaining notes are on the crystal's structure and ground state.", "In its magnetic order, a distortion strains the crystal by up to 0.3% and shifts atoms by up to 0.01 Å, which is averaged out in the structure that is given."]}, "run_times": {"this_property": ["r²SCAN single point with electric field gradients (8 atoms, 3,888 k-points, spin-polarised): 2.4 min on 16 vCPUs (Intel Xeon).", "r²SCAN single point with electric field gradients on a coarser k-mesh as a check (8 atoms, 1,944 k-points, spin-polarised): 2.6 min on 16 vCPUs (Intel Xeon).", "r²SCAN single point (8 atoms, 882 k-points, spin-polarised): 54 s on 16 vCPUs (AMD EPYC).", "Together these used 94 vCPU-minutes."]}}